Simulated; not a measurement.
{"material": "amorphous Si₆₄Ti₂₅Al₁₁ oxide", "family": "silicate glasses and oxynitrides", "design": {"base": "Si", "second": "Ti", "second_percent": 25, "third": "Al", "third_percent": 11, "fourth": null, "fourth_percent": 0, "nitrogen": 0}, "nominal_atomic_percent": {"Al": 3.74, "O": 66.04, "Si": 21.73, "Ti": 8.49}, "method": "One cell of this glass, which learned potentials quenched from the melt and DFT then relaxed. One cell's values scatter about the glass's. Springs kept the hot anions from pairing. So fast a quench leaves more disorder than a real glass has, and the composition may really crystallise or unmix. VASP then calculated the cells in r²SCAN+rVV10 at one k-point, without spin. A cell counts as relaxed if no force is over 0.15 eV/Å. A learned potential proposes how the ions follow a strain or a field, and directions in which it slides are pinned. That can leave one cell's modulus a fifth too high. The moduli are Voigt's averages, an upper bound. Neighbours are counted within 1.32 times the cation's usual distance to its three nearest anions, and their means are over the cations. The mean bond length averages each kind of bond's median. The formation energy is from the elements' crystals and molecules, whose runs had their own cutoff and k-meshes, with no correction. The electrons' responses are plain r²SCAN's. The spectrum is of independent electrons on a finer mesh, with the empty bands raised by HSE06's shift. Tauc's line is fitted where α is 30,000 to 200,000 per cm, and no gap is given where it ends well below the cells' lowest transitions. The index is at 633 nm, from ε∞ in a finite field, with that spectrum's dispersion.", "check_against_measurements": {"summary": "Against measurements on dense films and bulk glasses of oxides and oxynitrides, this method's mean error, and its root-mean-square error in a change, were: density 1% low and 5% (45 cases); Young's modulus 18% low and 21% (29 cases); index 1% high and 3% (34 cases); dielectric constant κ 3% low and 37% (76 cases); Tauc gap 13% low and 23% (31 cases, and 1 with no value). Over amorphous materials of all sorts, they were 1% high and 2% for 50 bond lengths, and 1% high and 13% for 53 coordination numbers. No formation energy or thermal conductivity was compared.", "properties": {"density": {"bar": "met", "least_change_taken_as_resolved": "12%"}, "Young's modulus": {"bar": "missed, with an error in a change of 21% (23% among films), against a bar of 11% and 64% for predicting no change", "least_change_taken_as_resolved": "26%"}, "refractive index": {"bar": "missed, with an error in a change of 4.1% among films, against a bar of 3.5% and 19% for predicting no change", "least_change_taken_as_resolved": "7%"}, "dielectric constant κ": {"bar": "missed, with an error in a change of 37% (45% among films), against a bar of 15% and 90% for predicting no change", "least_change_taken_as_resolved": "45%"}, "Tauc gap": {"bar": "missed, with an error in a change of 23%, against a bar of 9% and 39% for predicting no change", "least_change_taken_as_resolved": "26%"}, "mean bond length": {"bar": "missed, with an error in a change of 2.7% among films, against a bar of 2% and 22% for predicting no change", "least_change_taken_as_resolved": "4%"}, "mean coordination number": {"bar": "missed, with an error in a change of 13% (15% among films), against a bar of 10% and 69% for predicting no change", "least_change_taken_as_resolved": "17%"}}}, "atoms_in_the_cell": {"Al": 4, "O": 68, "Si": 22, "Ti": 9}, "density_g_per_cm3": 2.519, "youngs_modulus_gpa": 62.93, "mean_coordination": 4.143, "mean_bond_length_angstrom": 1.693, "formation_energy_ev_per_atom": -3.044, "static_dielectric_constant": 5.78, "refractive_index": 1.644, "tauc_gap_ev": 4.849, "bulk_modulus_gpa": 33.115, "shear_modulus_gpa": 26.592, "electronic_dielectric_constant": 2.635, "hse06_gap_between_levels_at_gamma_ev": 3.482, "failures": [], "structure_from_the_learned_potential": {"cubic_cell_side_angstrom": 11.483, "positions_angstrom": {"Al": [[8.941, 1.439, 10.7], [11.008, 0.788, 1.212], [7.565, 6.272, 1.975], [9.65, 10.266, 5.993]], "O": [[7.877, 4.639, 9.077], [5.45, 3.621, 8.348], [6.421, 3.213, 10.809], [10.682, 4.774, 0.063], [11.129, 6.887, 1.592], [8.475, 2.347, 0.574], [1.383, 8.855, 1.849], [3.084, 6.593, 2.065], [10.093, 2.629, 4.202], [10.079, 0.133, 11.215], [4.357, 0.189, 0.52], [2.04, 7.949, 8.608], [0.893, 5.822, 6.965], [4.008, 4.018, 6.063], [8.095, 10.363, 0.805], [7.96, 0.685, 9.541], [7.729, 1.444, 3.798], [8.184, 4.336, 4.582], [5.522, 0.26, 2.915], [3.478, 4.022, 3.395], [8.257, 7.6, 1.116], [2.666, 9.725, 10.53], [4.89, 9.954, 6.57], [10.603, 5.083, 5.212], [7.888, 7.273, 8.952], [4.657, 11.136, 8.951], [6.622, 0.394, 7.322], [3.16, 10.658, 2.748], [8.972, 10.708, 7.502], [4.229, 8.279, 4.107], [3.304, 5.172, 8.443], [10.88, 3.699, 7.415], [3.422, 7.238, 10.676], [0.964, 3.565, 9.897], [9.033, 8.901, 5.084], [11.433, 2.299, 0.511], [10.566, 9.307, 0.661], [6.664, 9.468, 8.403], [6.506, 8.663, 10.858], [7.264, 5.713, 6.867], [1.051, 10.11, 4.085], [8.063, 6.762, 3.684], [0.946, 11.445, 1.683], [9.767, 5.999, 7.627], [5.603, 5.558, 10.072], [1.024, 4.659, 1.965], [1.912, 8.154, 5.795], [5.885, 6.916, 2.021], [10.013, 2.699, 9.796], [2.33, 0.983, 10.131], [9.979, 4.822, 2.679], [0.874, 7.815, 10.95], [11.29, 9.709, 6.416], [3.385, 4.52, 0.176], [5.58, 5.167, 4.426], [8.925, 9.388, 10.006], [0.143, 1.399, 8.207], [7.156, 9.212, 3.114], [8.971, 1.861, 7.494], [3.008, 2.615, 7.934], [9.712, 0.185, 5.029], [7.507, 4.731, 1.275], [5.013, 9.407, 1.549], [4.101, 7.059, 6.712], [9.88, 0.687, 2.46], [6.185, 2.564, 1.893], [5.373, 2.469, 4.378], [6.664, 7.806, 5.368]], "Si": [[11.061, 5.277, 1.576], [6.252, 1.676, 3.247], [4.537, 10.935, 1.95], [9.392, 10.104, 11.371], [10.9, 5.184, 6.796], [3.997, 3.862, 7.66], [4.598, 3.871, 4.552], [5.705, 10.629, 7.817], [6.387, 4.216, 9.558], [2.23, 8.228, 10.196], [9.348, 1.186, 3.865], [7.48, 8.707, 9.585], [10.338, 2.385, 8.128], [11.168, 3.383, 10.886], [1.607, 10.313, 2.538], [8.228, 5.946, 8.146], [9.742, 4.181, 4.159], [7.169, 3.247, 0.8], [0.224, 8.213, 0.898], [7.814, 8.341, 4.252], [8.135, 0.497, 7.948], [0.923, 9.31, 5.43]], "Ti": [[7.143, 5.717, 5.078], [4.934, 8.332, 5.75], [1.639, 2.134, 8.983], [2.334, 6.914, 7.197], [3.841, 5.562, 10.26], [4.43, 7.794, 2.387], [2.801, 4.849, 1.913], [3.619, 11.248, 10.409], [7.06, 8.919, 1.184]]}}, "structure_relaxed_by_dft": {"cubic_cell_side_angstrom": 11.396, "positions_angstrom": {"Al": [[8.876, 1.451, 10.491], [10.826, 0.845, 1.212], [7.389, 6.274, 1.921], [9.618, 10.094, 5.874]], "O": [[7.756, 4.612, 9.052], [5.416, 3.559, 8.276], [6.202, 3.25, 10.812], [10.555, 4.754, 0.024], [11.097, 6.814, 1.596], [8.424, 2.436, 0.389], [1.415, 8.827, 1.884], [2.931, 6.285, 2.349], [10.024, 2.626, 4.328], [9.973, 0.149, 11.104], [4.564, 0.297, 0.437], [2.734, 7.383, 9.078], [0.902, 5.984, 6.927], [3.905, 3.892, 5.999], [7.982, 10.331, 0.77], [7.871, 0.759, 9.316], [7.697, 1.312, 4.064], [8.091, 4.341, 4.582], [5.562, 0.19, 2.918], [3.403, 3.678, 3.32], [8.083, 7.572, 1.02], [2.828, 9.733, 10.463], [4.823, 9.858, 6.366], [10.539, 5.133, 5.163], [7.805, 7.224, 8.914], [4.664, 11.138, 8.714], [6.626, 0.384, 7.044], [3.106, 10.84, 2.559], [9.009, 10.685, 7.363], [3.962, 8.295, 3.829], [3.247, 5.047, 8.349], [10.964, 3.705, 7.298], [3.535, 7.322, 11.392], [0.987, 3.576, 9.78], [8.721, 8.817, 5.115], [11.372, 2.262, 0.411], [10.445, 9.219, 0.674], [6.635, 9.418, 8.203], [6.351, 8.705, 10.679], [7.166, 5.728, 6.806], [1.352, 9.966, 4.217], [7.865, 6.723, 3.624], [0.681, 11.337, 1.923], [9.683, 5.914, 7.615], [5.448, 5.59, 9.925], [0.95, 4.47, 1.905], [2.311, 8.425, 6.264], [5.69, 6.871, 1.913], [9.959, 2.706, 9.614], [2.358, 0.99, 10.168], [9.866, 4.752, 2.662], [0.967, 7.862, 10.913], [11.166, 9.305, 6.282], [3.309, 4.6, 0.08], [5.448, 5.021, 4.301], [8.826, 9.361, 9.892], [0.182, 1.355, 8.108], [7.016, 9.171, 3.017], [8.967, 1.906, 7.281], [3.027, 2.456, 7.899], [9.913, 0.04, 4.842], [7.399, 4.725, 1.271], [4.897, 9.367, 1.473], [4.071, 6.716, 6.444], [9.602, 0.95, 2.364], [6.318, 2.482, 2.005], [5.356, 2.336, 4.446], [6.312, 7.722, 5.19]], "Si": [[10.945, 5.204, 1.556], [6.291, 1.574, 3.349], [4.555, 10.917, 1.873], [9.293, 10.035, 11.277], [10.863, 5.222, 6.744], [3.958, 3.736, 7.593], [4.51, 3.701, 4.5], [5.68, 10.558, 7.568], [6.255, 4.205, 9.522], [2.485, 8.191, 10.488], [9.323, 1.182, 3.904], [7.385, 8.69, 9.445], [10.334, 2.393, 7.958], [11.079, 3.382, 10.739], [1.607, 10.29, 2.616], [8.128, 5.901, 8.097], [9.652, 4.177, 4.174], [7.107, 3.233, 0.808], [0.233, 8.178, 0.937], [7.549, 8.29, 4.204], [8.109, 0.544, 7.732], [1.141, 9.231, 5.583]], "Ti": [[6.955, 5.667, 5.02], [4.549, 8.259, 5.512], [1.647, 2.077, 8.961], [2.542, 6.674, 7.353], [3.721, 5.763, 10.216], [4.161, 7.661, 2.087], [2.729, 4.618, 1.905], [3.764, 11.269, 10.266], [6.901, 8.908, 1.106]]}}, "run_times": ["melt and quench on the learned potential PET-MAD-S 1.6 (with VASP's single points, to correct its pressure), 6 runs (100 to 103 atoms): 3,034 to 3,644 s each on 4 vCPUs (Intel Xeon).", "r²SCAN+rVV10 relaxation in VASP, 6 runs (100 to 103 atoms): 368 to 3,049 s each on 16 vCPUs (AMD EPYC).", "r²SCAN response to a field in VASP, 4 runs (100 to 103 atoms): 1,483 to 2,791 s each on 16 vCPUs (AMD EPYC).", "r²SCAN response to a field in VASP (again, by damped steps, as the Born charges had missed their sum rule), 3 runs (100 to 103 atoms): 1,230 to 3,230 s each on 16 vCPUs (AMD EPYC, Intel Xeon).", "r²SCAN+rVV10 force constants in VASP, 4 runs (100 to 103 atoms): 491 to 1,132 s each on 16 vCPUs (AMD EPYC, Intel Xeon).", "r²SCAN+rVV10 elastic constants in VASP, 6 runs (100 to 103 atoms): 1,077 to 2,987 s each on 16 vCPUs (AMD EPYC, Intel Xeon).", "HSE06 levels in VASP, 4 runs (100 to 103 atoms): 187 to 316 s each on 16 vCPUs (AMD EPYC).", "r²SCAN optical spectrum in VASP, 4 runs (100 to 103 atoms): 395 to 961 s each on 16 vCPUs (AMD EPYC, Intel Xeon)."]}